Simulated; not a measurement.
{"formula": "Ga3AlP4", "space_group": "I-42m", "property": "effective masses", "method": {"name": "r²SCAN without spin–orbit coupling or phonons, as the bare bands' conductivity masses, averaged over each edge's carriers at 300 K", "program": "The DFT code and BoltzTraP2 26.3.1", "known_error": "In our tests against HSE06 with spin–orbit coupling, r²SCAN's mean masses were 8% off for the electrons of 12 semiconductors and 13% off for the holes of nine, which were mostly too light."}, "notes": ["A carrier's mass is the harmonic mean over directions.", "The distance to the next band is the least at one k-point, among the states within 0.1 eV of the edge.", "Spin–orbit coupling splits a degenerate valence top, and can make the holes' density-of-states mass lighter.", "Coordinates of k are in the reciprocal axes of the conventional cell.", "The remaining notes are on the crystal's structure and ground state.", "The gap in r²SCAN is typically 20 to 30% too narrow, by our tests."], "structure": {"cell": {"a": 5.459, "c": 10.918}, "sites": [["Ga", "2a", 0, 0, 0], ["Ga", "4d", 0, 0.5, 0.25], ["Al", "2b", 0, 0, 0.5], ["P", "8i", 0.2502, 0.2502, 0.375]], "relaxed_in": "r²SCAN", "starting_structure": "a calculated one from the Alexandria database"}, "values": {"electron_mass_mₑ": 0.41, "electron_masses_by_direction_mₑ": {"in the ab plane": 0.44, "along c": 0.37}, "electron_density_of_states_mass_mₑ": 1.3, "effective_density_of_conduction_states_at_300_K_per_cm3": 3.5e+19, "conduction_bottom_at": "near k = (0.1, 0, 1)", "distance_to_the_next_conduction_band_eV": 0.0, "hole_mass_mₑ": 0.46, "hole_masses_by_direction_mₑ": {"in the ab plane": 0.46, "along c": 0.46}, "hole_density_of_states_mass_mₑ": 1.5, "effective_density_of_valence_states_at_300_K_per_cm3": 4.6e+19, "valence_top_at": "Γ", "distance_to_the_next_valence_band_eV": 0.0}, "ground_state": {"method": "r²SCAN", "program": "dft", "energy_above_hull_meV_per_atom": 3, "magnetic_order": "none"}, "notes_on_the_results": {"notes": ["Two bands meet at the valence top."]}, "run_times": {"this_property": ["r²SCAN single point with band energies, 2 runs (8 atoms, 75 k-points): 2 s (bands at 1 k-point) and 6 s (bands at 46 k-points) on 4 vCPUs (AMD EPYC).", "r²SCAN single point with band energies, 5 runs (8 atoms, 75 k-points): from 6 s (bands at 205 k-points) to 13 s (bands at 320 k-points) on 16 vCPUs (AMD EPYC), summing to 46 s.", "BoltzTraP2, band interpolation and Boltzmann transport (8 atoms, 7 bands, 711 irreducible k-points): 29 s on 4 vCPUs (Intel Xeon).", "Together these used 15 vCPU-minutes."]}}